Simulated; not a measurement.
{"formula": "HfZrGe4", "space_group": "Amm2", "property": "plasma frequency and Fermi velocity", "method": {"name": "r²SCAN", "program": "The DFT code and BoltzTraP2 26.3.1", "known_error": "In our tests on 28 metals, its plasma frequencies missed the measured ones by 13% in the median and were mostly too high, most of all in the magnets Fe and FeSn, at 1.7 and 2.6 times the measured."}, "notes": ["BoltzTraP2 interpolated the bands from 5583 irreducible k-points. The sums over the Fermi surface are at 300 K, without spin–orbit coupling. The plasma frequency is Drude's, unscreened. All electrons are taken to have one mean free path λ, which isn't calculated. Correlations that make electrons heavier are left out."], "values": {"plasma_frequency_eV": 3.67, "rms_fermi_velocity_1e5_m_per_s": 5.87, "resistivity_times_mean_free_path_1e-16_ohm_m2": 23.7, "lowest_plasma_frequency_eV": 2.28, "highest_plasma_frequency_eV": 4.24, "resistivity_times_mean_free_path_along_best_axis_1e-16_ohm_m2": 17.6, "resistivity_times_mean_free_path_along_worst_axis_1e-16_ohm_m2": 50.2}, "structure": {"cell": {"a": 3.758, "b": 3.8, "c": 15.142}, "sites": [["Hf", "2a", 0, 0, 0], ["Zr", "2b", 0.5, 0, 0.2127], ["Ge", "2a", 0, 0, 0.3573], ["Ge", "2a", 0, 0, 0.6629], ["Ge", "2b", 0.5, 0, 0.5465], ["Ge", "2b", 0.5, 0, 0.8569]], "relaxed_in": "r²SCAN", "starting_structure": "a calculated one, made by putting other elements into a structure from the Materials Project or the Crystallography Open Database and relaxing it with the learned potential PET-OMat"}, "ground_state": {"method": "r²SCAN", "program": "dft", "energy_above_hull_meV_per_atom": 0, "magnetic_order": "none"}, "notes_on_the_results": {"notes": ["The plasma frequency is 4.24 eV along a, 4.15 along b and 2.28 along c, with a root mean square of 3.67. On their own k-mesh, these sums have 0.27 states per eV and atom at the Fermi level.", "The resistivity times λ is 17.6 × 10⁻¹⁶ Ω m² along a, 20.2 along b and 50.2 along c, with a harmonic mean of 23.7."]}, "run_times": {"this_property": ["r²SCAN single point with band energies (6 atoms, 448 k-points, bands at 132 k-points): 28 s on 4 vCPUs (AMD EPYC).", "r²SCAN single point with band energies, 9 runs (6 atoms, 448 k-points): from 12 s (bands at 320 k-points) to 52 s (bands at 2,008 k-points) on 16 vCPUs, summing to 4.0 min.", "BoltzTraP2, band interpolation and Boltzmann transport, 4 runs (6 atoms, 4 bands): from 4 s (132 irreducible k-points) to 17 s (2,008 irreducible k-points) on 4 vCPUs (AMD EPYC), summing to 34 s.", "BoltzTraP2, band interpolation and Boltzmann transport (6 atoms, 5 bands, 5,583 irreducible k-points): 1.9 min on 32 vCPUs (AMD EPYC).", "Together these used 2.1 vCPU-hours."]}}